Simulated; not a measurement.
{"formula": "MnRh", "space_group": "Pm-3m", "property": "plasma frequency and Fermi velocity", "method": {"name": "r²SCAN", "program": "The DFT code and BoltzTraP2 26.3.1", "known_error": "In our tests on 28 metals, its plasma frequencies missed the measured ones by 13% in the median and were mostly too high, most of all in the magnets Fe and FeSn, at 1.7 and 2.6 times the measured."}, "notes": ["BoltzTraP2 interpolated the bands from 1248 irreducible k-points. The sums over the Fermi surface are at 300 K, without spin–orbit coupling, averaged over magnetic domains. The plasma frequency is Drude's, unscreened. All electrons are taken to have one mean free path λ, which isn't calculated. Correlations that make electrons heavier are left out.", "These are the figures of the magnetic order that is given, and can change much with that order.", "The remaining notes are on the crystal's structure and ground state.", "r²SCAN can give a metal moments that are too large, or that the real one lacks, and can choose the wrong order.", "r²SCAN's large moments on Mn made several metals' volumes over 5% too large in our tests."], "caution": "The crystal's structure or ground state is in some doubt; see the notes after the results.", "structure": {"cell": {"a": 3.034}, "sites": [["Mn", "1a", 0, 0, 0], ["Rh", "1b", 0.5, 0.5, 0.5]], "relaxed_in": "r²SCAN", "starting_structure": "a measured one from the Crystallography Open Database"}, "values": {"plasma_frequency_eV": 3.88, "rms_fermi_velocity_1e5_m_per_s": 3.07, "resistivity_times_mean_free_path_1e-16_ohm_m2": 11.3}, "ground_state": {"method": "r²SCAN", "program": "dft", "energy_above_hull_meV_per_atom": 0, "magnetic_order": "antiferromagnetic", "kind_of_order_is_decided_in_this_method": false}, "notes_on_the_results": {"notes": ["On their own k-mesh, these sums have 0.86 states per eV and atom at the Fermi level.", "The remaining notes are on the crystal's structure and ground state.", "The crystal's relaxation began in space group P4/mmm with 2 atoms in the primitive cell, and ended within 0.03 Å of the higher symmetry of space group Pm-3m.", "The magnetic order is undecided, since the lowest states are too close to rank with confidence."]}, "run_times": {"this_property": ["r²SCAN single point with band energies, 8 runs (8 atoms, 2,048 k-points, spin-polarised): from 23 s (bands at 98 k-points) to 37 s (bands at 624 k-points) on 16 vCPUs (AMD EPYC), summing to 3.8 min.", "BoltzTraP2, band interpolation and Boltzmann transport, 4 runs (8 atoms, 12 bands): from 6 s (98 irreducible k-points) to 13 s (1,248 irreducible k-points) on 4 vCPUs (AMD EPYC), summing to 32 s.", "Together these used 62 vCPU-minutes."]}}